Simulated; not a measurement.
{"formula": "AgAu5Sn", "space_group": "C2/c", "property": "relaxed structure and formation energy", "method": {"name": "r²SCAN", "program": "dft", "known_error": "On alloys and other crystals with few anions or none in our tests, it missed measured formation enthalpies by 0.05 eV per atom and volumes by 1.5% on average. Its competing phases and elements may have used any of our builds. Put on one zero, their energies agreed within 0.13 meV per atom in nine of ten, but about one magnetic run in fifty ended in another state."}, "notes": ["The values with spin–orbit coupling rest on a further run, with no atom moved. All the others leave it out.", "The hull is built from a list of measured and predicted phases of these elements, in the same method. Most of those were relaxed by a learned potential and then loosely by DFT, which in a few left the potential's cell as it was.", "In our tests the cohesive energies of 22 transition metals missed by 0.4 eV per atom on average, and a compound carries its elements' errors in proportion.", "The states at the Fermi level are averaged over about 0.1 eV.", "A label such as Au1 counts that element's sites, in the structure's order.", "The formation energy is relative to fcc Ag, fcc Au and grey Sn.", "Our list of phases has no other structure of this formula, so none was compared.", "r²SCAN puts grey tin, the reference for Sn, about 0.1 eV per atom too far below white tin, the metal (against the real difference in Mehl et al., arXiv:2010.07168). So a metal's formation energy can be about 0.1 eV too high for each Sn atom, as our fit to measured intermetallics also finds, with a wide scatter. That changes its energy above the hull only where elemental Sn is a competing phase."], "caution": "Some of these results are doubtful; see the notes after them.", "values": {"formation_energy_eV_per_atom": -0.004, "energy_above_hull_meV_per_atom": 67, "cohesive_energy_eV_per_atom": 3.33, "band_gap_eV": 0.0, "states_at_fermi_level_per_eV_per_atom": 0.25, "unenhanced_sommerfeld_coefficient_mJ_per_K2_per_mol_of_atoms": 0.59, "density_g_per_cm3": 15.21, "volume_Å3_per_atom": 18.89, "magnetic_order": "none", "formation_energy_with_spin_orbit_eV_per_atom": -0.001, "band_gap_with_spin_orbit_eV": 0.0, "states_at_fermi_level_with_spin_orbit_per_eV_per_atom": 0.26, "dimensions_of_bonding": 3, "is_polar": false, "nearest_neighbours_Å": {"Au–Au": 2.76, "Au–Sn": 2.78, "Ag–Au": 2.85}, "neighbours": {"Ag": "13 Au at 2.85 to 3.53 Å and 2 Sn at 3.46 Å", "Au1": "2 Sn at 2.78 Å, 6 Au (2 at 2.81, 2 at 2.85 and 2 at 2.87 Å) and 3 Ag (1 at 3.00 and 2 at 3.37 Å)", "Au2": "7 Au (5 at 2.80 to 2.87 and 2 at 3.23 to 3.24 Å), 2 Sn at 2.81 and 3.24 Å and 2 Ag at 2.85 and 2.89 Å", "Au3": "7 Au (5 at 2.76 to 2.85 and 2 at 3.24 to 3.49 Å), 2 Sn at 2.91 and 2.95 Å and 3 Ag (1 at 3.12, 1 at 3.13 and 1 at 3.53 Å)", "Sn": "10 Au at 2.78 to 3.24 Å and 2 Ag at 3.46 Å"}, "lowest_mixture_of_other_formulas": [{"formula": "AgAu3", "space_group": "Pm-3m", "share_of_atoms": 0.457, "formation_energy_eV_per_atom": -0.06, "structure_is_from": "the Materials Project"}, {"formula": "AuSn", "space_group": "P6_3/mmc", "share_of_atoms": 0.286, "formation_energy_eV_per_atom": -0.13, "structure_is_from": "the Materials Project"}, {"formula": "AgAu8", "space_group": "I4/mmm", "share_of_atoms": 0.257, "formation_energy_eV_per_atom": -0.028, "structure_is_from": "Alexandria"}], "energy_above_that_mixture_meV_per_atom": 67}, "structure": {"cell": {"a": 6.423, "b": 8.017, "c": 10.586, "beta": 103.96}, "sites": [["Ag", "4e", 0, 0.179, 0.25], ["Au", "4e", 0, 0.8048, 0.25], ["Au", "8f", 0.1154, 0.5053, 0.6534], ["Au", "8f", 0.1826, 0.1022, 0.5444], ["Sn", "4c", 0.25, 0.25, 0]], "relaxed_in": "r²SCAN", "before_relaxation": {"source": "a calculated one from the Alexandria database", "space_group": "C2/c", "cell": {"a": 6.569, "b": 8.289, "c": 10.486, "beta": 107.41}, "sites": [["Ag", "4e", 0, 0.2215, 0.25], ["Au", "4e", 0, 0.864, 0.25], ["Au", "8f", 0.1085, 0.4623, 0.6535], ["Au", "8f", 0.1832, 0.1022, 0.5413], ["Sn", "4c", 0.25, 0.25, 0]]}}, "notes_on_the_results": {"notes": ["DFT reaches this structure both by itself and after a learned potential has taken the relaxation's first steps. No distortion of lower symmetry was looked for, except any that an order of spins or orbitals brings, so the crystal may be unstable against one.", "The crystal's relaxation moved far from the starting structure.", "No lower state came from starting with parallel spins."]}, "run_times": {"relaxation_and_ground_state": ["The learned potential PET-MAD, first guess at the structure, which DFT may not use (14 atoms): 14 s on 4 vCPUs (AMD EPYC).", "r²SCAN single point, 3 runs (14 atoms): from 25 s (45 k-points, spin-polarised) to 42 s (147 k-points, light settings) on 4 vCPUs (Intel Xeon), summing to 1.8 min.", "r²SCAN single point, 3 runs (14 atoms): from 17 s (147 k-points, spin-polarised, light settings) to 28 s (336 k-points) on 16 vCPUs, summing to 65 s.", "r²SCAN relaxation, 3 runs (14 atoms): from 15 s (75 k-points, 8 steps) to 53 s (336 k-points, 5 steps) on 16 vCPUs (Intel Xeon), summing to 1.8 min.", "r²SCAN single point with band energies (14 atoms, 192 k-points, bands at 265 k-points): 56 s on 16 vCPUs (Intel Xeon).", "r²SCAN single point with density of states (14 atoms, 75 k-points, 600-point k-mesh for the density of states): 23 s on 16 vCPUs (Intel Xeon).", "r²SCAN+SOC single point with density of states (14 atoms, 75 k-points, 600-point k-mesh for the density of states): 99 s on 16 vCPUs (Intel Xeon).", "Together these used 1.7 vCPU-hours."]}}